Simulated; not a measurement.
{"material": "amorphous La₀.₅Ta₀.₅O₁.₂₂N₀.₅₂ on GaN", "family": "amorphous insulators on GaN and silicon carbide", "design": {"channel": "GaN", "host": "Ta", "guest": "La", "share": 0.5, "nitrogen": 0.3}, "what": "one cell of amorphous La₀.₅Ta₀.₅O₁.₂₂N₀.₅₂", "formula": "La17Ta17N18O41", "method": "Quenched from the melt with the learned potential PET-MAD, which also gave the vibrations, and relaxed with its cell in r²SCAN (our DFT code). The gap with vibrations is from one snapshot, so its difference from the gap at rest is noisy. A gap is at Γ. It passes over one filled level for every 20 anions, and up to as many empty ones that are spread over fewer than ten atoms. The optical permittivity is from r²SCAN in VASP.", "check_against_measurements": {"summary": "Barriers for holes were compared with 18 photoemission values from three groups, mostly of simple oxides on GaN. A change of insulator within one group's values was 0.63 eV off, against 1.03 eV for predicting no change, but among the metal oxides alone it was hardly better than predicting no change. Barriers for electrons failed the same check (1.6 eV off, no better than no change), and oxynitrides, the interface's own dipole and the other properties are unchecked.", "properties": {"barrier for holes": {"bar": "missed, with an error in a change of 0.63 eV, where 0.5 was allowed and predicting no change gives 1.03", "least_change_taken_as_resolved": "0.65 eV"}}, "failed": {"barrier for electrons": "an error in a change of 1.63 eV, against a bar of 0.50 and 1.60 for predicting no change"}}, "known_limit": "Against 12 measured cases on GaN and SiC, ten of this method's conduction edges were within about 0.8 eV, as often high as low. MgO's was about 3 eV too low, and that of an oxide of Al and Ti 1.5 eV too high. So a change in the barrier for electrons between insulators was no better than predicting none.", "caveats": ["By our own rule, a cell is partly crystallised if its cations' strongest Bragg peak is over half a perfect crystal's. Glassy ones have 0.15 to 0.4 of it, and some lie between.", "The hybrid's gaps of these glasses can miss those of real films by about 2 eV either way. Silica's is 9.9 eV against a measured 8.9 (Afanas'ev and Stesmans, 2000), and MgO's barriers on GaN are 2.3 eV for holes and 0.1 for electrons, against a measured 1.2 and 2.8 (Supardan and colleagues, 2019)."], "quench_ps": 13.8, "partly_crystallised": false, "density_g_cm3": 7.147, "optical_permittivity_zz": 4.703, "gap_ev": {"r2scan": 3.365, "hse06": 4.194, "dielectric_dependent_pbe0": 4.649, "dielectric_dependent_pbe0_with_vibrations": 4.288}, "cations": {"La": {"anions_around": 6.706, "median_bond_angstrom": 2.488}, "Ta": {"anions_around": 5.294, "median_bond_angstrom": 1.975}}, "largest_force_left_ev_angstrom": 0.047, "structure_from_learned_potential": {"lattice_angstrom": [[11.376, 0.0, 0.0], [0.0, 11.376, 0.0], [0.0, 0.0, 11.376]], "sites_fractional": [["O", 0.2592, 0.8127, 0.7096], ["La", 0.4804, 0.7583, 0.6437], ["Ta", 0.1204, 0.326, 0.7843], ["O", 0.5987, 0.4606, 0.7408], ["O", 0.6274, 0.0864, 0.5019], ["O", 0.7854, 0.5544, 0.4776], ["N", 0.594, 0.1901, 0.7631], ["O", 0.3227, 0.1091, 0.9788], ["La", 0.024, 0.128, 0.577], ["Ta", 0.4227, 0.2138, 0.0596], ["Ta", 0.6589, 0.5116, 0.5855], ["Ta", 0.5299, 0.1072, 0.6383], ["O", 0.5554, 0.7815, 0.8561], ["N", 0.4281, 0.9931, 0.7232], ["O", 0.8881, 0.5472, 0.2221], ["Ta", 0.0531, 0.5488, 0.2899], ["Ta", 0.2891, 0.9261, 0.9962], ["La", 0.9685, 0.519, 0.575], ["N", 0.4097, 0.2038, 0.557], ["O", 0.1326, 0.6255, 0.6557], ["O", 0.3701, 0.2177, 0.2128], ["O", 0.0985, 0.4457, 0.1483], ["O", 0.6485, 0.3655, 0.4944], ["La", 0.2503, 0.0521, 0.2864], ["O", 0.1661, 0.2168, 0.4179], ["Ta", 0.849, 0.9303, 0.7101], ["Ta", 0.0094, 0.2465, 0.2985], ["La", 0.1643, 0.7854, 0.5088], ["O", 0.6305, 0.5378, 0.2243], ["N", 0.9101, 0.0742, 0.7608], ["O", 0.3791, 0.3872, 0.3916], ["N", 0.322, 0.758, 0.9488], ["La", 0.7746, 0.414, 0.3332], ["La", 0.7897, 0.9781, 0.4008], ["O", 0.6708, 0.6795, 0.6473], ["La", 0.5361, 0.2158, 0.3639], ["N", 0.1891, 0.9313, 0.1209], ["N", 0.7253, 0.3736, 0.999], ["La", 0.6046, 0.9927, 0.8919], ["O", 0.6387, 0.8539, 0.3014], ["O", 0.0127, 0.3286, 0.6539], ["O", 0.1207, 0.8988, 0.3421], ["O", 0.5945, 0.6012, 0.0008], ["Ta", 0.2594, 0.0162, 0.7257], ["Ta", 0.227, 0.6674, 0.7835], ["O", 0.4619, 0.0206, 0.2916], ["O", 0.8, 0.1256, 0.9788], ["N", 0.9203, 0.1545, 0.398], ["O", 0.5139, 0.5689, 0.5302], ["O", 0.3582, 0.7508, 0.4734], ["Ta", 0.5799, 0.9641, 0.1907], ["O", 0.6528, 0.8471, 0.068], ["Ta", 0.9729, 0.7491, 0.9518], ["La", 0.7822, 0.2861, 0.7937], ["N", 0.0044, 0.2953, 0.8987], ["O", 0.0929, 0.1502, 0.1886], ["O", 0.2522, 0.3963, 0.6245], ["N", 0.1022, 0.6559, 0.9054], ["O", 0.9723, 0.8963, 0.0385], ["O", 0.922, 0.9267, 0.5609], ["O", 0.2236, 0.5789, 0.2913], ["La", 0.4164, 0.3956, 0.7748], ["Ta", 0.7256, 0.1979, 0.1075], ["O", 0.8766, 0.2791, 0.182], ["N", 0.703, 0.0841, 0.2355], ["La", 0.0179, 0.0933, 0.9564], ["La", 0.7169, 0.6356, 0.8335], ["La", 0.2375, 0.5839, 0.0749], ["N", 0.89, 0.7989, 0.8127], ["La", 0.9379, 0.4445, 0.0357], ["O", 0.6207, 0.3168, 0.2011], ["N", 0.005, 0.4071, 0.3777], ["O", 0.3776, 0.602, 0.7557], ["Ta", 0.2898, 0.305, 0.4971], ["O", 0.4233, 0.6595, 0.144], ["O", 0.8875, 0.8568, 0.2637], ["Ta", 0.5962, 0.4472, 0.0751], ["N", 0.568, 0.1292, 0.0547], ["O", 0.2179, 0.447, 0.8529], ["N", 0.4508, 0.3755, 0.0072], ["O", 0.1766, 0.9611, 0.8641], ["N", 0.1982, 0.1767, 0.755], ["La", 0.7552, 0.7104, 0.1905], ["N", 0.0619, 0.6962, 0.1531], ["N", 0.4486, 0.9154, 0.0647], ["La", 0.4198, 0.5992, 0.3494], ["O", 0.1911, 0.996, 0.5775], ["O", 0.0282, 0.6507, 0.4216], ["Ta", 0.4822, 0.7517, 0.0122], ["O", 0.8545, 0.6429, 0.9992], ["O", 0.6839, 0.9505, 0.6996], ["Ta", 0.0435, 0.8508, 0.1984], ["O", 0.8122, 0.4789, 0.7054]]}, "structure_after_r2scan": {"lattice_angstrom": [[11.471, 0.049, -0.081], [0.049, 11.03, -0.141], [-0.081, -0.141, 11.656]], "sites_fractional": [["O", 0.2576, 0.8064, 0.7121], ["La", 0.4772, 0.7571, 0.6502], ["Ta", 0.1223, 0.3262, 0.7835], ["O", 0.6016, 0.4636, 0.736], ["O", 0.6289, 0.0828, 0.503], ["O", 0.7863, 0.5611, 0.48], ["N", 0.585, 0.1976, 0.7578], ["O", 0.3206, 0.1102, 0.9886], ["La", 0.0231, 0.1228, 0.5762], ["Ta", 0.4212, 0.2185, 0.0687], ["Ta", 0.6638, 0.5157, 0.5837], ["Ta", 0.5328, 0.097, 0.6383], ["O", 0.5554, 0.7783, 0.8579], ["N", 0.4221, 0.9915, 0.7243], ["O", 0.8903, 0.5516, 0.223], ["Ta", 0.0545, 0.552, 0.2902], ["Ta", 0.2887, 0.927, 0.0001], ["La", 0.9689, 0.5174, 0.5696], ["N", 0.4112, 0.1895, 0.5482], ["O", 0.1324, 0.6177, 0.6539], ["O", 0.3718, 0.2272, 0.2178], ["O", 0.0998, 0.442, 0.152], ["O", 0.6548, 0.366, 0.4899], ["La", 0.2576, 0.0511, 0.2926], ["O", 0.1666, 0.2129, 0.4248], ["Ta", 0.8327, 0.9312, 0.7039], ["Ta", 0.0068, 0.2411, 0.3032], ["La", 0.171, 0.7787, 0.504], ["O", 0.6341, 0.5503, 0.2258], ["N", 0.8901, 0.0836, 0.7486], ["O", 0.3789, 0.3928, 0.4066], ["N", 0.3214, 0.7475, 0.9413], ["La", 0.7741, 0.4227, 0.3301], ["La", 0.7885, 0.9758, 0.3961], ["O", 0.6749, 0.6864, 0.6528], ["La", 0.539, 0.218, 0.3705], ["N", 0.2035, 0.9193, 0.1288], ["N", 0.7216, 0.3744, 0.0065], ["La", 0.6058, 0.9898, 0.8972], ["O", 0.6412, 0.8503, 0.2894], ["O", 0.0203, 0.3279, 0.6529], ["O", 0.1238, 0.8976, 0.3427], ["O", 0.606, 0.6083, 0.0048], ["Ta", 0.2554, 0.9986, 0.7292], ["Ta", 0.2254, 0.6523, 0.7842], ["O", 0.4645, 0.0211, 0.2854], ["O", 0.7926, 0.1246, 0.9791], ["N", 0.9183, 0.1533, 0.4021], ["O", 0.5225, 0.5769, 0.5241], ["O", 0.364, 0.7573, 0.473], ["Ta", 0.585, 0.9687, 0.1852], ["O", 0.672, 0.8707, 0.0622], ["Ta", 0.9733, 0.7554, 0.9503], ["La", 0.7746, 0.2895, 0.7913], ["N", 0.0015, 0.3027, 0.8913], ["O", 0.0936, 0.1392, 0.2027], ["O", 0.2588, 0.3807, 0.6388], ["N", 0.1002, 0.6606, 0.902], ["O", 0.9827, 0.9064, 0.0404], ["O", 0.9095, 0.9199, 0.5626], ["O", 0.2218, 0.5906, 0.2965], ["La", 0.4262, 0.3861, 0.7802], ["Ta", 0.7228, 0.2019, 0.1077], ["O", 0.8756, 0.2761, 0.1863], ["N", 0.7026, 0.0904, 0.2363], ["La", 0.0065, 0.0892, 0.9285], ["La", 0.7183, 0.6352, 0.8341], ["La", 0.2328, 0.5836, 0.0744], ["N", 0.8843, 0.8169, 0.82], ["La", 0.9377, 0.4401, 0.0415], ["O", 0.6164, 0.323, 0.2029], ["N", 0.008, 0.4094, 0.3762], ["O", 0.3793, 0.5947, 0.7502], ["Ta", 0.2928, 0.3004, 0.5027], ["O", 0.4221, 0.6445, 0.1345], ["O", 0.8915, 0.8654, 0.2565], ["Ta", 0.5935, 0.4537, 0.0813], ["N", 0.5657, 0.1296, 0.0583], ["O", 0.2217, 0.4553, 0.8526], ["N", 0.4496, 0.3804, 0.0105], ["O", 0.1763, 0.951, 0.8715], ["N", 0.1827, 0.1639, 0.7634], ["La", 0.7601, 0.7174, 0.175], ["N", 0.0572, 0.6968, 0.1503], ["N", 0.4541, 0.9078, 0.0575], ["La", 0.4228, 0.6053, 0.3473], ["O", 0.1841, 0.9866, 0.5832], ["O", 0.0248, 0.6543, 0.4218], ["Ta", 0.4753, 0.7421, 0.0044], ["O", 0.8595, 0.6414, 0.9915], ["O", 0.6663, 0.9521, 0.6949], ["Ta", 0.0478, 0.8577, 0.1969], ["O", 0.8132, 0.4782, 0.699]]}, "run_times": ["r²SCAN and HSE06 on the channel's crystal in our DFT code (4 atoms): 11 s on 16 vCPUs (Intel Xeon).", "melt, quench and vibrations of the glass with PET-MAD, 6 runs (93 atoms): 2,244 to 2,349 s each on 4 vCPUs (AMD EPYC).", "r²SCAN relaxation of the glass in our DFT code, 6 runs (93 atoms): 164 to 508 s each on 16 vCPUs (AMD EPYC, Intel Xeon).", "levels of the glass in our DFT code, once with HSE06 and twice with dielectric-dependent PBE0, 6 runs (93 atoms): 208 to 1,402 s each on 16 vCPUs (AMD EPYC, Intel Xeon).", "melt and quench of the insulator on the channel with PET-MAD, 10 runs (280 atoms): 1,127 to 1,968 s each on 16 vCPUs (AMD EPYC).", "r²SCAN relaxation of the stack in our DFT code, 10 runs (370 atoms): 509 to 1,517 s each on 16 vCPUs (AMD EPYC, Intel Xeon)."]}